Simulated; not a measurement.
{"material": "amorphous SiO₂/largely crystalline HfO₂ with an oxide layer of 50% Lu and 50% Mg", "family": "dipole layers between amorphous silica and largely crystalline hafnia", "design": {"dopant": "Mg", "codopant": "Lu", "share": 50}, "added_cations_1e14_per_cm2": {"Lu": 3.63, "Mg": 3.63}, "method": "Learned potentials made this structure. NEP89 quenched the two films, and PET-MAD relaxed them, and then, with every mass set to 25 u, melted the middle of the stack at 5000 K, held it at 3200 K for 4.5 ps, cooled it to 1400 K in 9 ps and then to 100 K, and relaxed it. r²SCAN at 500 eV (PAW, Γ point, dipole correction) then relaxed it for up to 12 steps, towards 0.12 eV/Å. Atoms tagged 0 stayed where the potentials put them, and those tagged 2 moved as one body. The undoped stacks' and crystalline oxides' values were calculated beforehand in the DFT code, with the same PAW files. A threshold shift is the vacuum step of a blank, which is the same stack with a layer of HfO₂, less this stack's.", "check_against_measurements": "This method missed its check: for six elements, differences between mean shifts were 0.32 V off, where 0.25 was allowed and predicting no change gives 0.44. That supports a large change's direction, and not its size. The other quantities are unchecked. No measured shift was compared for Lu.", "limits": "There is no silicon channel, gate metal or fixed charge, and the layer was put at the interface by hand. The potentials have no explicit long-range electrostatics. PET-MAD's energies favour large dipoles more than r²SCAN's do, so it probably exaggerates differences between layers. The slab's free faces can set its gap. The melt's height is fixed by an assumed volume for each oxide, which the added thickness mostly repeats.", "note": "This is one small glass. Its step scatters from glass to glass by 0.6 to 1.2 V, depending on the layer, so only the mean of many is a prediction. A state's shares are as the DFT code divides it among the atoms, and another division would give other shares.", "zero_of_the_shifts": "The blank only adds HfO₂ to HfO₂, which should shift nothing, yet its vacuum step lies 0.26 ± 0.05 V from that of the stack with no layer, for an unknown cause. So the zero of these shifts is unsure by about that much, and those from the blank were mostly more negative than the measured ones.", "threshold_shift_of_all_cells_V": {"mean": -0.289, "standard_error": 0.077, "cells": 128, "mean_from_the_stack_with_no_layer": -0.025}, "r2SCAN": {"vacuum_step_hafnia_less_silica_eV": -0.924, "slab_gap_eV": 3.95, "highest_filled_state_shares": {"O": 0.9, "Si": 0.02, "Hf": 0.0, "Mg": 0.0, "Lu": 0.08}, "lowest_empty_state_shares": {"O": 0.37, "Si": 0.0, "Hf": 0.62, "Mg": 0.0, "Lu": 0.01}, "threshold_shift_V": 0.47, "largest_force_left_eV_per_angstrom": 0.09, "dopants": {"Lu": {"effective_coordination_number": 4.54, "oxygen_bond_angstrom": 2.154, "share_of_its_oxygens_on_Si": 0.76, "share_of_its_oxygens_on_Hf": 0.29}, "Mg": {"effective_coordination_number": 4.5, "oxygen_bond_angstrom": 2.014, "share_of_its_oxygens_on_Si": 0.35, "share_of_its_oxygens_on_Hf": 0.65}}, "Si_O_Si_bridges": 39, "oxygens_on_one_Si": 18, "O_O_bonds": 0}, "structure_from_the_learned_potentials": {"cell_angstrom": [10.5, 10.5, 29.0], "elements": "O O Si Si Si O O O Si O O Si O O Si O Si O Si Si O O O O O Si O Si O O O O Si O Si Si O O Si O O O O Si O O O O O O Si O O Si O O O O O O Si O Si O Si Si O O O Si Si O O O O O O O Hf O O Hf O Hf O Hf Hf O Hf O Hf Hf O O Hf O O O Hf O O O O O O Hf O O Hf O O Hf O O Hf O Hf O Hf O Hf Hf Hf O Hf O Hf O O O Hf O O O O O O O O O Hf O O Hf O Mg O O O O O Lu O Mg O Lu O Mg Mg Lu O Lu", "tags": "111000111001100110111010000111100000001000100111101011110011111010111000221111211121221112211211222122211221112111112111122122111212121122111112111111111111111111", "positions_angstrom": [[3.93, 0.618, 13.383], [8.943, 2.511, 9.872], [0.8, 6.646, 11.054], [5.177, 0.056, 7.042], [10.236, 8.836, 7.428], [8.065, 0.122, 8.741], [4.84, 4.719, 13.404], [1.549, 0.03, 10.528], [7.32, 1.885, 13.781], [1.141, 4.42, 7.822], [4.697, 5.555, 5.862], [3.784, 4.686, 14.677], [6.623, 0.477, 13.288], [2.021, 5.082, 5.457], [1.091, 3.98, 6.255], [1.585, 6.555, 17.516], [5.166, 10.322, 12.844], [6.965, 6.523, 7.005], [8.137, 1.144, 10.056], [4.858, 5.139, 9.662], [0.909, 5.562, 9.826], [5.476, 10.496, 8.605], [8.056, 6.636, 9.46], [4.266, 1.364, 6.643], [8.49, 2.088, 7.012], [3.159, 6.142, 5.987], [2.283, 10.496, 5.672], [5.254, 0.683, 10.028], [1.491, 7.868, 10.201], [1.561, 2.665, 10.147], [5.142, 6.621, 10.167], [9.384, 10.019, 6.632], [2.674, 8.983, 6.185], [4.204, 9.258, 6.763], [2.622, 1.268, 6.655], [8.585, 3.684, 6.669], [8.774, 4.814, 7.849], [2.877, 6.382, 7.574], [2.254, 1.313, 9.799], [6.706, 0.15, 6.436], [2.934, 7.616, 5.303], [1.292, 8.655, 7.017], [8.692, 0.304, 11.293], [8.154, 0.487, 7.163], [1.854, 2.555, 6.077], [5.222, 9.983, 11.216], [3.275, 4.837, 9.49], [7.027, 2.412, 15.258], [5.308, 4.084, 10.849], [9.471, 7.399, 7.235], [6.031, 4.349, 12.249], [7.084, 4.106, 6.078], [0.007, 8.809, 11.881], [0.61, 9.234, 10.385], [6.547, 1.551, 10.349], [5.952, 9.0, 18.816], [10.009, 3.853, 5.822], [5.543, 4.683, 8.225], [5.256, 8.725, 13.31], [9.691, 6.198, 11.418], [8.117, 6.564, 11.087], [7.194, 5.473, 11.934], [10.441, 2.206, 13.992], [2.164, 1.002, 8.215], [5.894, 8.554, 14.881], [2.068, 5.464, 8.638], [8.002, 6.315, 16.538], [3.839, 1.398, 10.188], [6.887, 3.065, 12.777], [8.352, 6.4, 7.868], [6.032, 5.204, 6.752], [10.206, 9.215, 9.009], [9.398, 3.31, 22.052], [1.892, 10.171, 21.433], [9.79, 1.696, 19.999], [0.952, 0.218, 17.739], [0.882, 1.099, 14.775], [4.783, 4.383, 15.999], [3.335, 8.571, 21.882], [7.598, 7.976, 11.673], [0.765, 8.891, 19.506], [10.21, 10.43, 16.196], [9.977, 8.654, 23.697], [5.922, 3.694, 20.746], [1.923, 1.576, 23.358], [3.104, 1.534, 21.695], [8.541, 2.993, 16.444], [4.941, 5.661, 20.847], [6.146, 5.772, 16.851], [4.152, 3.353, 21.848], [8.709, 1.392, 21.847], [9.804, 10.316, 19.29], [3.238, 8.168, 19.906], [6.833, 4.727, 22.592], [5.99, 10.292, 20.689], [9.976, 4.248, 17.495], [9.789, 7.004, 21.811], [7.235, 7.718, 23.623], [5.96, 6.591, 22.672], [4.365, 0.384, 19.564], [9.903, 10.146, 21.557], [1.528, 3.526, 21.558], [2.004, 8.622, 23.512], [6.717, 1.82, 20.948], [10.02, 9.089, 14.639], [0.649, 6.897, 23.272], [1.746, 6.786, 21.573], [2.177, 1.72, 19.809], [5.143, 7.259, 19.566], [2.256, 5.092, 19.832], [1.915, 5.002, 23.581], [3.873, 3.192, 17.442], [7.236, 4.064, 17.458], [7.479, 8.526, 14.686], [2.414, 10.143, 19.156], [8.058, 9.64, 19.9], [8.742, 5.214, 21.813], [9.156, 9.157, 17.298], [1.031, 3.454, 19.538], [0.079, 6.347, 15.178], [0.913, 6.793, 19.547], [3.046, 5.147, 21.873], [0.535, 3.359, 23.252], [6.792, 6.466, 18.667], [8.405, 8.514, 22.218], [9.919, 1.394, 23.54], [3.129, 7.494, 16.591], [10.191, 4.999, 20.055], [5.228, 9.785, 15.689], [7.402, 10.308, 22.216], [1.01, 4.829, 16.044], [9.939, 5.185, 23.593], [0.228, 2.881, 12.621], [5.419, 8.362, 21.435], [7.451, 6.916, 21.214], [3.994, 1.374, 16.859], [3.965, 6.738, 22.933], [4.33, 10.495, 22.12], [3.257, 9.283, 17.525], [1.945, 3.617, 17.654], [8.618, 5.313, 18.599], [4.39, 6.456, 17.854], [7.724, 4.377, 20.144], [0.711, 10.244, 23.146], [9.499, 7.065, 18.876], [7.862, 8.224, 18.51], [9.037, 1.27, 17.142], [8.931, 1.385, 13.925], [1.613, 6.354, 12.373], [2.577, 3.63, 14.988], [2.869, 6.024, 15.069], [8.656, 9.49, 12.852], [2.389, 8.759, 15.111], [5.63, 7.976, 11.337], [5.289, 7.191, 15.56], [3.067, 0.296, 15.245], [4.96, 3.446, 19.013], [4.995, 10.279, 17.615], [9.03, 7.67, 15.696], [10.417, 3.623, 10.71], [10.14, 3.385, 15.138], [1.066, 7.703, 13.863]]}, "structure_after_r2SCAN": {"cell_angstrom": [10.5, 10.5, 29.0], "elements": "O O Si Si Si O O O Si O O Si O O Si O Si O Si Si O O O O O Si O Si O O O O Si O Si Si O O Si O O O O Si O O O O O O Si O O Si O O O O O O Si O Si O Si Si O O O Si Si O O O O O O O Hf O O Hf O Hf O Hf Hf O Hf O Hf Hf O O Hf O O O Hf O O O O O O Hf O O Hf O O Hf O O Hf O Hf O Hf O Hf Hf Hf O Hf O Hf O O O Hf O O O O O O O O O Hf O O Hf O Mg O O O O O Lu O Mg O Lu O Mg Mg Lu O Lu", "tags": "111000111001100110111010000111100000001000100111101011110011111010111000221111211121221112211211222122211221112111112111122122111212121122111112111111111111111111", "positions_angstrom": [[4.045, 0.818, 13.308], [8.967, 2.563, 9.691], [0.861, 6.736, 11.032], [5.177, 0.056, 7.042], [10.236, 8.836, 7.428], [8.065, 0.122, 8.741], [4.972, 4.87, 13.368], [1.56, 0.126, 10.519], [7.427, 2.073, 13.69], [1.141, 4.42, 7.822], [4.697, 5.555, 5.862], [3.89, 4.862, 14.611], [6.726, 0.654, 13.242], [2.021, 5.082, 5.457], [1.091, 3.98, 6.255], [1.737, 6.824, 17.414], [5.276, 10.497, 12.792], [6.965, 6.523, 7.005], [8.14, 1.231, 9.982], [4.874, 5.235, 9.638], [0.9, 5.672, 9.78], [5.476, 10.496, 8.605], [8.091, 6.667, 9.449], [4.266, 1.364, 6.643], [8.49, 2.088, 7.012], [3.159, 6.142, 5.987], [2.283, 10.496, 5.672], [5.274, 0.798, 9.967], [1.563, 7.965, 10.195], [1.583, 2.76, 10.06], [5.18, 6.735, 10.081], [9.384, 10.019, 6.632], [2.674, 8.983, 6.185], [4.204, 9.258, 6.763], [2.622, 1.268, 6.655], [8.585, 3.684, 6.669], [8.774, 4.814, 7.849], [2.877, 6.382, 7.574], [2.272, 1.393, 9.773], [6.706, 0.15, 6.436], [2.934, 7.616, 5.303], [1.292, 8.655, 7.017], [8.697, 0.478, 11.265], [8.154, 0.487, 7.163], [1.854, 2.555, 6.077], [5.302, 10.139, 11.174], [3.283, 4.916, 9.531], [7.112, 2.691, 15.126], [5.374, 4.215, 10.823], [9.471, 7.399, 7.235], [6.121, 4.499, 12.198], [7.084, 4.106, 6.078], [0.053, 8.934, 11.852], [0.652, 9.31, 10.352], [6.562, 1.698, 10.216], [6.127, 9.265, 18.694], [10.009, 3.853, 5.822], [5.543, 4.683, 8.225], [5.374, 8.9, 13.237], [9.751, 6.36, 11.411], [8.186, 6.704, 11.067], [7.26, 5.647, 11.928], [10.548, 2.412, 13.879], [2.164, 1.002, 8.215], [6.021, 8.74, 14.79], [2.068, 5.464, 8.638], [8.133, 6.508, 16.405], [3.857, 1.501, 10.136], [7.022, 3.208, 12.626], [8.352, 6.4, 7.868], [6.032, 5.204, 6.752], [10.206, 9.215, 9.009], [9.577, 3.58, 21.921], [2.071, 10.441, 21.302], [9.972, 1.946, 19.864], [1.084, 0.479, 17.621], [1.01, 1.327, 14.66], [4.866, 4.585, 15.951], [3.514, 8.841, 21.751], [7.67, 8.14, 11.585], [0.953, 9.136, 19.387], [10.315, 10.697, 16.095], [10.156, 8.925, 23.566], [6.111, 3.958, 20.633], [2.102, 1.846, 23.227], [3.283, 1.805, 21.564], [8.657, 3.271, 16.282], [5.122, 5.932, 20.727], [6.277, 5.979, 16.759], [4.331, 3.623, 21.717], [8.889, 1.662, 21.716], [9.985, 10.535, 19.197], [3.419, 8.434, 19.782], [7.013, 4.997, 22.461], [6.168, 10.56, 20.562], [10.107, 4.494, 17.334], [9.968, 7.275, 21.68], [7.415, 7.988, 23.492], [6.139, 6.861, 22.54], [4.53, 0.634, 19.442], [10.082, 10.416, 21.426], [1.707, 3.797, 21.427], [2.183, 8.893, 23.381], [6.896, 2.084, 20.804], [10.144, 9.323, 14.568], [0.828, 7.167, 23.141], [1.925, 7.057, 21.442], [2.384, 2.012, 19.654], [5.322, 7.526, 19.445], [2.435, 5.347, 19.7], [2.094, 5.272, 23.45], [3.991, 3.402, 17.399], [7.374, 4.29, 17.359], [7.606, 8.706, 14.601], [2.592, 10.407, 19.007], [8.229, 9.888, 19.797], [8.922, 5.485, 21.682], [9.294, 9.428, 17.218], [1.184, 3.71, 19.421], [0.218, 6.592, 15.1], [1.08, 7.042, 19.421], [3.226, 5.418, 21.742], [0.714, 3.629, 23.121], [6.956, 6.722, 18.537], [8.584, 8.784, 22.087], [10.098, 1.664, 23.409], [3.277, 7.719, 16.478], [10.36, 5.264, 19.914], [5.374, 9.987, 15.583], [7.582, 10.578, 22.085], [1.146, 5.041, 15.911], [10.118, 5.455, 23.462], [0.269, 3.026, 12.469], [5.599, 8.633, 21.304], [7.623, 7.195, 21.079], [4.124, 1.602, 16.772], [4.144, 7.008, 22.802], [4.51, 10.765, 21.989], [3.403, 9.534, 17.384], [2.069, 3.882, 17.534], [8.777, 5.569, 18.452], [4.547, 6.727, 17.754], [7.896, 4.65, 20.021], [0.89, 10.514, 23.015], [9.656, 7.324, 18.733], [8.017, 8.48, 18.413], [9.14, 1.553, 16.965], [9.036, 1.588, 13.873], [1.681, 6.46, 12.347], [2.666, 3.821, 14.857], [3.004, 6.215, 15.002], [8.719, 9.644, 12.81], [2.542, 8.973, 14.982], [5.71, 8.138, 11.205], [5.419, 7.378, 15.451], [3.174, 0.519, 15.168], [5.139, 3.731, 18.905], [5.164, 10.517, 17.485], [9.179, 7.892, 15.636], [10.402, 3.707, 10.549], [10.269, 3.636, 14.973], [1.173, 7.935, 13.767]]}, "run_times": ["melt and quench of 2 cells with the learned potential PET-MAD, 64 runs (162 atoms): 2,270 to 4,951 s each on 4 vCPUs (AMD EPYC, Intel Xeon).", "r²SCAN relaxation, 128 runs (162 atoms): 87 to 965 s each on 16 vCPUs (AMD EPYC, Intel Xeon).", "HSE06 single point, 4 runs (162 atoms): 624 to 1,263 s each on 16 vCPUs (AMD EPYC, Intel Xeon)."]}